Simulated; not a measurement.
{"formula": "SrY2O4", "space_group": "Fd-3m", "property": "point defect", "of": {"defect": "interstitial Sr"}, "method": {"name": "HSE06 supercell at one k-point, with the atoms held where r²SCAN left them after a search in PBEsol, and corrected for its size", "program": "VASP 6.6.1, with our DFT code for the band gap and the permittivities, and pydefect 0.10.1 for the correction"}, "notes": ["Only its likeliest places were calculated, so a lower one may have been missed. Only the nearest neighbours are listed, so longer bonds may be left out.", "The remaining notes are on the crystal's structure and ground state.", "The gap in r²SCAN is typically 20 to 30% too narrow, by our tests."], "caution": "Some of these results are doubtful; see the notes after them.", "values": {"host_band_gap_eV": 5.28, "stable_charges": null, "transition_levels": [{"charges": "+2/+1", "above_valence_band_eV": null, "below_conduction_band_eV": null}, {"charges": "+1/0", "above_valence_band_eV": null, "below_conduction_band_eV": null}]}, "structure": {"origin_choice": 2, "cell": {"a": 9.78}, "sites": [["Sr", "8a", 0.125, 0.125, 0.125], ["Y", "16d", 0.5, 0.5, 0.5], ["O", "32e", 0.2669, 0.2669, 0.2669]], "relaxed_in": "r²SCAN", "starting_structure": "a calculated one from the Open Quantum Materials Database"}, "ground_state": {"method": "r²SCAN", "program": "our DFT code", "energy_above_hull_meV_per_atom": 26, "magnetic_order": "none"}, "notes_on_the_results": {"notes": ["Charges from +2 to −4 were calculated, in a supercell of 56 atoms whose images lie 9.8 Å apart. There, at one mean-value k-point, away from Γ, VASP relaxed 16 defect structures with PBEsol, and then, with r²SCAN, the best at each charge that the defect held. A relaxation stops, often at its first step in the second functional, once it is predicted to gain under 4 meV more in the first or 8 meV in the second, and that gain is counted. One that runs out of steps may have up to 50 meV left. The size correction (after Kumagai and Oba) uses a static permittivity of 13.0.", "VASP then ran HSE06 on three of the defect's structures and on the perfect cell, with the atoms held. Those are the states that were stable in r²SCAN or might become so, and the hybrid hasn't tested any other charge. The valence-band top is the perfect cell's highest level, moved by r²SCAN's step from its k-point to the true top, and the gap of 5.3 eV is HSE06's by our DFT code.", "As the Fermi level rises through the gap, the defect's charge seems to go from +2 to +1, then 0. (+2/+1) isn't settled: at a charge of +1, the study in r²SCAN, with self-interaction taken out, traps its electron, and the hybrid binds it less than that study does, and by under 0.6 eV if at all, on a structure from that study. (+1/0) isn't settled: at a charge of +1, the study in r²SCAN, with self-interaction taken out, traps its electron, and the hybrid binds it less than that study does, and by under 0.6 eV if at all, on a structure from that study. It isn't known whether the defect can turn negative.", "Counting from the valence-band top, the study from r²SCAN's energies, in the same gap, has (+2/+1) at 4.76 eV; (+1/0) not settled. That study's energy at a charge of +1 isn't plain r²SCAN's, whose self-interaction tends to spread a carrier. The trapped electron's energy is taken from its orbital, as calculated in the same structure without that carrier. Not all of that study's levels are settled.", "At a charge of +2, it has 5 O at 2.31 to 2.66 Å, and one Sr atom has moved 1.7 Å away from it.", "With self-interaction taken out, the study in r²SCAN traps an electron 0.51 eV from the conduction-band bottom, at a charge of +1. Methods can differ by half an eV or more on such a carrier, even on one structure.", "These further numbers aren't settled. A state at a charge of +1 isn't counted, since a carrier is bound less than in r²SCAN with its self-interaction taken out. If it is counted, then by HSE06's own states, at +2 and +1, (+2/+1) lies 0.15 eV below the conduction-band bottom.", "HSE06 often makes so wide a gap too narrow, by a few tenths of an eV or, in the widest, by over 2 eV, so levels may lie further from one edge or both than is given, and one just inside the true gap may be missed.", "The remaining notes are on the crystal's structure and ground state.", "The crystal lies 26 meV per atom above another structure of this formula, a measured one (COD 2002282) in space group Pnma."], "on_the_method": {"known_error": "This sort of defect wasn't checked systematically, but donors' levels deeper than 0.1 eV were 0.3 eV from measured ones on average, and anion vacancies' 0.5 eV."}}, "run_times": {"this_property": ["Our DFT code, r²SCAN single point (14 atoms, 4×4×4 k-mesh): 7 s on 4 vCPUs (AMD EPYC).", "Our DFT code, HSE06 single point with band energies (14 atoms, 3×3×3 k-mesh, bands at 1 k-point): 18 s on 16 vCPUs (AMD EPYC).", "Our DFT code, r²SCAN single point with band energies (14 atoms, 5×5×5 k-mesh, bands at 4 k-points): 9 s on 4 vCPUs (AMD EPYC).", "Our DFT code, r²SCAN DFPT Γ-point phonons, permittivity and Born charges with their ground state (14 atoms, 4×4×4 k-mesh, further k-points of its own for the field's response): 29 s on 16 vCPUs (AMD EPYC).", "pydefect, finite-size charge corrections, 25 runs: 2 to 3 s each on 4 vCPUs, summing to 51 s.", "Its runs, timed or not, include those on the perfect crystal, and the semilocal search for the defect's structures."]}}